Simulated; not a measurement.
{"material": "amorphous Ge₄₈S₃₇Se₁₅", "nominal_atomic_percent": {"Ge": 48.0, "S": 37.0, "Se": 15.0}, "how_its_cells_were_made": "A learned potential (a NEP) cooled 6 melts of about 100 atoms (starting temperature 1200 K) at 0.7 K/ps, under 0.3 GPa, and another, PET-MAD, annealed them. VASP, in r²SCAN+rVV10 without spin, then relaxed each glass's atoms and volume at 0 K. The melts were cooled under a load, which was chosen to bring six trial glasses near their measured densities. So fast a quench leaves more disorder than a real glass has, and the composition may really crystallise or unmix.", "cell": "Number 5 of 6. One cell's values scatter about the glass's.", "atoms_in_the_cell": {"Ge": 48, "S": 37, "Se": 15}, "structure": {"method": "A learned potential's quench, last relaxed in r²SCAN+rVV10 by our DFT code.", "cubic_cell_side_angstrom": 13.57, "positions_angstrom": {"Ge": [[2.99, 3.97, 1.13], [5.18, 10.51, 1.27], [5.7, 5.95, 2.13], [8.76, 9.78, 13.56], [1.12, 0.56, 6.4], [3.55, 5.35, 12.76], [13.37, 2.98, 3.8], [11.24, 6.29, 9.0], [7.67, 13.28, 1.52], [12.29, 0.1, 9.44], [3.86, 7.65, 7.29], [3.26, 4.95, 9.25], [7.5, 8.07, 7.54], [11.72, 11.33, 6.57], [13.48, 1.04, 1.11], [10.25, 12.8, 12.77], [7.14, 5.15, 10.26], [5.5, 12.44, 10.88], [13.32, 4.9, 8.69], [2.91, 0.03, 9.49], [13.08, 9.12, 4.07], [6.77, 4.07, 6.46], [1.16, 6.53, 2.48], [11.15, 2.88, 11.9], [2.04, 10.47, 10.88], [13.31, 12.59, 2.94], [2.42, 12.11, 7.55], [4.66, 11.04, 6.88], [12.64, 5.63, 0.24], [9.99, 6.36, 11.11], [8.21, 11.18, 6.27], [13.45, 8.12, 6.98], [0.74, 9.75, 0.85], [4.57, 13.33, 3.46], [2.06, 7.28, 12.35], [8.86, 1.66, 9.33], [8.3, 4.34, 2.07], [8.14, 1.89, 2.65], [9.62, 6.44, 7.16], [9.12, 2.39, 4.92], [5.7, 8.69, 4.5], [10.88, 4.32, 1.72], [6.67, 0.23, 12.86], [8.24, 11.73, 9.92], [0.86, 2.79, 7.71], [4.75, 2.21, 1.26], [11.21, 5.23, 5.6], [13.19, 7.42, 11.27]], "S": [[9.15, 4.41, 11.76], [11.72, 5.64, 3.42], [6.06, 8.42, 2.32], [3.32, 5.34, 2.88], [5.34, 6.79, 5.52], [8.4, 4.56, 4.53], [11.1, 7.34, 12.81], [5.6, 6.01, 13.37], [9.87, 10.89, 11.59], [11.53, 8.47, 5.47], [4.98, 6.29, 8.91], [6.51, 11.97, 2.94], [4.96, 0.88, 9.73], [2.33, 8.14, 0.97], [0.85, 3.35, 1.32], [12.53, 0.03, 6.98], [1.01, 0.75, 4.06], [6.65, 10.52, 13.06], [2.79, 12.49, 11.52], [1.49, 6.35, 9.3], [7.8, 9.16, 5.26], [8.42, 4.67, 8.12], [1.23, 10.6, 8.79], [13.37, 5.71, 6.43], [1.44, 8.07, 4.24], [5.34, 9.37, 8.16], [8.86, 0.86, 12.19], [11.68, 2.1, 2.28], [9.64, 13.11, 8.76], [4.13, 10.22, 4.82], [13.54, 11.18, 4.92], [6.41, 12.44, 6.65], [6.25, 2.49, 13.23], [3.98, 0.15, 1.16], [3.64, 3.81, 11.13], [12.12, 8.37, 8.96], [11.19, 2.32, 9.5]], "Se": [[9.88, 12.24, 5.04], [1.06, 1.57, 9.87], [1.75, 11.58, 1.84], [3.15, 3.55, 7.4], [7.94, 7.51, 10.65], [3.65, 8.83, 11.34], [13.56, 10.03, 12.13], [12.47, 13.51, 12.58], [9.04, 10.01, 8.22], [5.79, 2.12, 3.5], [11.33, 2.78, 5.81], [12.25, 9.13, 1.85], [13.12, 4.38, 11.74], [7.77, 1.72, 6.74], [9.72, 12.0, 1.4]]}}, "density": {"method": "The volume that VASP's r²SCAN+rVV10 gave after the learned potential's quench.", "known_error": "It was about 4% under the measured density in 32 chalcogenide glasses and films.", "g_per_cm3": 3.89}, "thermal_conductivity": {"method": "Calculated by the harmonic theory of Allen and Feldman, in r²SCAN+rVV10 without spin, by our plane-wave PAW DFT code. That relaxed the cell's atoms again at its volume, to 0.003 eV/Å, and found its force constants by perturbation theory, at 300 eV and Γ. They were interpolated to 4×4×4 wavevectors, with the long-ranged forces of the Born charges. A mode's diffusivity sums its couplings to the others by the heat flux, and we gave that sum's delta function a Gaussian's standard deviation of 0.51 meV, which is four spacings of the lower half of the modes. The modes have Bose–Einstein statistics, and the structure is frozen at every temperature. Anharmonicity, the long free paths of sound waves, any electrons' heat and a film's interfaces are left out.", "known_error": "It usually reads low, and it failed its check on changes. For about 35 chalcogenide glasses and films at room temperature, it gave a median of about 0.75 of the measured value, and 0.6 to 1.15 for eight in ten. Most bulk selenides read about 0.7, as did Ge₂Sb₂Te₅, the best-measured film, while one laboratory's films and two Te-rich glasses mostly read high. It followed the changes among bulk Ge–Ga–Se glasses, but among like tellurides it did worse than assuming none. Other temperatures are unchecked, and many such glasses soften or crystallise below 600 K.", "at_300_k_w_per_m_k": 0.236, "along_x_y_and_z_at_300_k_w_per_m_k": [0.211, 0.245, 0.251], "by_temperature_w_per_m_k": {"100 K": 0.196, "150 K": 0.217, "200 K": 0.227, "250 K": 0.233, "300 K": 0.236, "400 K": 0.239, "500 K": 0.241, "600 K": 0.242}}, "dielectric_response": {"method": "Perturbation theory in r²SCAN+rVV10 by our DFT code, on one shifted k-point, with the ions' part from the harmonic modes at Γ. One soft mode can dominate that part in a cell.", "known_error": "These weren't checked against measurements, and defect levels in a quenched cell's gap can inflate them. In 99 chalcogenide cells the electronic constant was a median 6% above that of a method in VASP, and the static one 9%. In this cell, the program warned that the k-points may be too few for this response.", "electronic_dielectric_constant": 9.41, "static_dielectric_constant": 20.6, "mean_born_charges_e": {"Ge": 2.21, "S": -2.16, "Se": -1.74}}, "run_times": ["r²SCAN+rVV10 relaxation, perturbation theory with a field and Allen–Feldman sums in our DFT code (100 atoms): 608 s on 16 vCPUs (AMD EPYC)."]}